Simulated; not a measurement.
{"material": "amorphous Al₀.₈Zn₀.₂O₁.₄ on 4H-SiC", "family": "amorphous insulators on GaN and silicon carbide", "design": {"channel": "4H-SiC", "host": "Al", "guest": "Zn", "share": 0.2, "nitrogen": 0}, "what": "one periodic stack of amorphous Al₀.₈Zn₀.₂O₁.₄ and 4H-SiC(0001), with two interfaces", "formula": "Al40Zn10C120H24O82Si120", "method": "Quenched from the melt with the learned potential PET-MAD, and partly relaxed in r²SCAN with the channel's inner planes held. The barriers use this stack's line-up, HSE06 edges for the channel, and dielectric-dependent PBE0 edges for the vibrating glass. The channel is two mirrored halves, whose backs are capped with hydrogen and face each other across a gap.", "check_against_measurements": {"summary": "Barriers for holes were compared with 18 photoemission values from three groups, mostly of simple oxides on GaN. A change of insulator within one group's values was 0.63 eV off, against 1.03 eV for predicting no change, but among the metal oxides alone it was hardly better than predicting no change. Barriers for electrons failed the same check (1.6 eV off, no better than no change), and oxynitrides, the interface's own dipole and the other properties are unchecked.", "properties": {"barrier for holes": {"bar": "missed, with an error in a change of 0.63 eV, where 0.5 was allowed and predicting no change gives 1.03", "least_change_taken_as_resolved": "0.65 eV"}}, "failed": {"barrier for electrons": "an error in a change of 1.63 eV, against a bar of 0.50 and 1.60 for predicting no change"}}, "known_limit": "Against 12 measured cases on GaN and SiC, ten of this method's conduction edges were within about 0.8 eV, as often high as low. MgO's was about 3 eV too low, and that of an oxide of Al and Ti 1.5 eV too high. So a change in the barrier for electrons between insulators was no better than predicting none.", "caveats": ["By our own rule, a cell is partly crystallised if its cations' strongest Bragg peak is over half a perfect crystal's. Glassy ones have 0.15 to 0.4 of it, and some lie between.", "The hybrid's gaps of these glasses can miss those of real films by about 2 eV either way. Silica's is 9.9 eV against a measured 8.9 (Afanas'ev and Stesmans, 2000), and MgO's barriers on GaN are 2.3 eV for holes and 0.1 for electrons, against a measured 1.2 and 2.8 (Supardan and colleagues, 2019)."], "against_photoemission": "This very pair wasn't compared. In the check's Al₂O₃ on 4H-SiC, the insulator's conduction edge over the channel's valence edge is 0.82 eV below one group's measured value, and the barrier for holes is 0.71 eV above one group's measured value. This design may miss by another amount.", "quench_ps": 13.8, "partly_crystallised": false, "strongest_bragg_peak_of_the_cations": 0.312, "barriers_ev": {"electrons": 0.025, "holes": 3.292}, "r2scan_gap_at_one_k_point_ev": 2.308, "largest_force_left_ev_angstrom": 0.506, "structure_from_learned_potential": {"lattice_angstrom": [[9.228, 5.328, 0.0], [-9.228, 5.328, 0.0], [0.0, 0.0, 46.728]], "sites_fractional": [["Si", 0.0072, 0.5042, 0.5884], ["Si", 0.1662, 0.8317, 0.5842], ["Si", 0.001, 0.0074, 0.5878], ["Si", 0.1694, 0.3342, 0.5866], ["Si", 0.3381, 0.6672, 0.5863], ["Si", 0.3308, 0.1661, 0.5856], ["Si", 0.4995, 0.4966, 0.5857], ["Si", 0.6706, 0.8364, 0.5877], ["Si", 0.4977, 0.0053, 0.5867], ["Si", 0.6715, 0.3345, 0.5856], ["Si", 0.8321, 0.6687, 0.5884], ["Si", 0.83, 0.1659, 0.5867], ["C", 0.1695, 0.6663, 0.5724], ["C", 0.3323, 0.0005, 0.5721], ["C", 0.1668, 0.1684, 0.5724], ["C", 0.3345, 0.5002, 0.5726], ["C", 0.5036, 0.8384, 0.5745], ["C", 0.5016, 0.331, 0.5727], ["C", 0.6666, 0.6681, 0.5735], ["C", 0.834, 0.0021, 0.5733], ["C", 0.6663, 0.1664, 0.5724], ["C", 0.8388, 0.5048, 0.5744], ["C", 0.9989, 0.8365, 0.5744], ["C", 0.9996, 0.3339, 0.5745], ["Si", 0.1667, 0.6659, 0.5324], ["Si", 0.3335, 0.0002, 0.5321], ["Si", 0.1664, 0.1668, 0.5325], ["Si", 0.3333, 0.4999, 0.5325], ["Si", 0.5009, 0.8345, 0.5332], ["Si", 0.5002, 0.3328, 0.5325], ["Si", 0.6668, 0.6672, 0.533], ["Si", 0.8335, 0.0003, 0.5329], ["Si", 0.6664, 0.1662, 0.5324], ["Si", 0.8348, 0.5014, 0.5333], ["Si", 0.9991, 0.834, 0.5332], ["Si", 0.9997, 0.3336, 0.5333], ["C", 0.1667, 0.5, 0.5192], ["C", 0.3333, 0.8333, 0.5192], ["C", 0.1667, 1.0, 0.5192], ["C", 0.3333, 0.3333, 0.5192], ["C", 0.5, 0.6667, 0.5192], ["C", 0.5, 0.1667, 0.5192], ["C", 0.6667, 0.5, 0.5192], ["C", 0.8333, 0.8333, 0.5192], ["C", 0.6667, 1.0, 0.5192], ["C", 0.8333, 0.3333, 0.5192], ["C", 0.0, 0.6667, 0.5192], ["C", 0.0, 0.1667, 0.5192], ["Si", 0.1667, 0.5, 0.4787], ["Si", 0.3333, 0.8333, 0.4787], ["Si", 0.1667, 1.0, 0.4787], ["Si", 0.3333, 0.3333, 0.4787], ["Si", 0.5, 0.6667, 0.4787], ["Si", 0.5, 0.1667, 0.4787], ["Si", 0.6667, 0.5, 0.4787], ["Si", 0.8333, 0.8333, 0.4787], ["Si", 0.6667, 1.0, 0.4787], ["Si", 0.8333, 0.3333, 0.4787], ["Si", 0.0, 0.6667, 0.4787], ["Si", 0.0, 0.1667, 0.4787], ["C", 0.1667, 0.6667, 0.4652], ["C", 0.3333, 0.0, 0.4652], ["C", 0.1667, 0.1667, 0.4652], ["C", 0.3333, 0.5, 0.4652], ["C", 0.5, 0.8333, 0.4652], ["C", 0.5, 0.3333, 0.4652], ["C", 0.6667, 0.6667, 0.4652], ["C", 0.8333, 0.0, 0.4652], ["C", 0.6667, 0.1667, 0.4652], ["C", 0.8333, 0.5, 0.4652], ["C", 0.0, 0.8333, 0.4652], ["C", 0.0, 0.3333, 0.4652], ["Si", 0.1667, 0.6667, 0.4248], ["Si", 0.3333, 0.0, 0.4248], ["Si", 0.1667, 0.1667, 0.4248], ["Si", 0.3333, 0.5, 0.4248], ["Si", 0.5, 0.8333, 0.4248], ["Si", 0.5, 0.3333, 0.4248], ["Si", 0.6667, 0.6667, 0.4248], ["Si", 0.8333, 0.0, 0.4248], ["Si", 0.6667, 0.1667, 0.4248], ["Si", 0.8333, 0.5, 0.4248], ["Si", 0.0, 0.8333, 0.4248], ["Si", 0.0, 0.3333, 0.4248], ["C", 1.0, 0.5, 0.4115], ["C", 0.1667, 0.8333, 0.4115], ["C", 0.0, 0.0, 0.4115], ["C", 0.1667, 0.3333, 0.4115], ["C", 0.3333, 0.6667, 0.4115], ["C", 0.3333, 0.1667, 0.4115], ["C", 0.5, 0.5, 0.4115], ["C", 0.6667, 0.8333, 0.4115], ["C", 0.5, 1.0, 0.4115], ["C", 0.6667, 0.3333, 0.4115], ["C", 0.8333, 0.6667, 0.4115], ["C", 0.8333, 0.1667, 0.4115], ["Si", 1.0, 0.5, 0.3709], ["Si", 0.1667, 0.8333, 0.3709], ["Si", 0.0, 0.0, 0.3709], ["Si", 0.1667, 0.3333, 0.3709], ["Si", 0.3333, 0.6667, 0.3709], ["Si", 0.3333, 0.1667, 0.3709], ["Si", 0.5, 0.5, 0.3709], ["Si", 0.6667, 0.8333, 0.3709], ["Si", 0.5, 1.0, 0.3709], ["Si", 0.6667, 0.3333, 0.3709], ["Si", 0.8333, 0.6667, 0.3709], ["Si", 0.8333, 0.1667, 0.3709], ["C", 0.1667, 0.6667, 0.3574], ["C", 0.3333, 0.0, 0.3574], ["C", 0.1667, 0.1667, 0.3574], ["C", 0.3333, 0.5, 0.3574], ["C", 0.5, 0.8333, 0.3574], ["C", 0.5, 0.3333, 0.3574], ["C", 0.6667, 0.6667, 0.3574], ["C", 0.8333, 0.0, 0.3574], ["C", 0.6667, 0.1667, 0.3574], ["C", 0.8333, 0.5, 0.3574], ["C", 0.0, 0.8333, 0.3574], ["C", 0.0, 0.3333, 0.3574], ["H", 0.1667, 0.6667, 0.3345], ["H", 0.3333, 0.0, 0.3345], ["H", 0.1667, 0.1667, 0.3345], ["H", 0.3333, 0.5, 0.3345], ["H", 0.5, 0.8333, 0.3345], ["H", 0.5, 0.3333, 0.3345], ["H", 0.6667, 0.6667, 0.3345], ["H", 0.8333, 0.0, 0.3345], ["H", 0.6667, 0.1667, 0.3345], ["H", 0.8333, 0.5, 0.3345], ["H", 0.0, 0.8333, 0.3345], ["H", 0.0, 0.3333, 0.3345], ["Si", 0.995, 0.4999, 0.0012], ["Si", 0.1726, 0.838, 0.0004], ["Si", 0.0064, 0.0088, 0.0014], ["Si", 0.1692, 0.3431, 0.9984], ["Si", 0.334, 0.6725, 0.9988], ["Si", 0.3318, 0.1703, 0.9992], ["Si", 0.5062, 0.5049, 0.9982], ["Si", 0.6737, 0.8426, 0.9997], ["Si", 0.506, 0.0081, 0.0012], ["Si", 0.6638, 0.3391, 0.0005], ["Si", 0.8351, 0.6793, 0.9975], ["Si", 0.835, 0.1728, 0.0013], ["C", 0.1661, 0.6678, 0.013], ["C", 0.3368, 0.0048, 0.0137], ["C", 0.1696, 0.1765, 0.0134], ["C", 0.3381, 0.5074, 0.0118], ["C", 0.502, 0.8371, 0.0126], ["C", 0.4981, 0.3359, 0.0133], ["C", 0.6695, 0.6738, 0.0129], ["C", 0.8375, 0.0068, 0.0141], ["C", 0.6689, 0.1742, 0.0143], ["C", 0.8321, 0.5082, 0.0126], ["C", 0.0045, 0.8383, 0.013], ["C", 0.0014, 0.3376, 0.0141], ["Si", 0.1666, 0.6667, 0.0538], ["Si", 0.3339, 0.0011, 0.0539], ["Si", 0.1674, 0.169, 0.0537], ["Si", 0.3345, 0.5014, 0.053], ["Si", 0.5, 0.833, 0.0536], ["Si", 0.4993, 0.3335, 0.0536], ["Si", 0.6672, 0.6678, 0.0533], ["Si", 0.8341, 0.001, 0.0542], ["Si", 0.6667, 0.1681, 0.0543], ["Si", 0.833, 0.502, 0.0535], ["Si", 0.0004, 0.8335, 0.0536], ["Si", 0.0005, 0.3337, 0.0541], ["C", 0.1667, 0.5, 0.0672], ["C", 0.3333, 0.8333, 0.0672], ["C", 0.1667, 1.0, 0.0672], ["C", 0.3333, 0.3333, 0.0672], ["C", 0.5, 0.6667, 0.0672], ["C", 0.5, 0.1667, 0.0672], ["C", 0.6667, 0.5, 0.0672], ["C", 0.8333, 0.8333, 0.0672], ["C", 0.6667, 1.0, 0.0672], ["C", 0.8333, 0.3333, 0.0672], ["C", 0.0, 0.6667, 0.0672], ["C", 0.0, 0.1667, 0.0672], ["Si", 0.1667, 0.5, 0.1078], ["Si", 0.3333, 0.8333, 0.1078], ["Si", 0.1667, 1.0, 0.1078], ["Si", 0.3333, 0.3333, 0.1078], ["Si", 0.5, 0.6667, 0.1078], ["Si", 0.5, 0.1667, 0.1078], ["Si", 0.6667, 0.5, 0.1078], ["Si", 0.8333, 0.8333, 0.1078], ["Si", 0.6667, 1.0, 0.1078], ["Si", 0.8333, 0.3333, 0.1078], ["Si", 0.0, 0.6667, 0.1078], ["Si", 0.0, 0.1667, 0.1078], ["C", 0.1667, 0.6667, 0.1213], ["C", 0.3333, 0.0, 0.1213], ["C", 0.1667, 0.1667, 0.1213], ["C", 0.3333, 0.5, 0.1213], ["C", 0.5, 0.8333, 0.1213], ["C", 0.5, 0.3333, 0.1213], ["C", 0.6667, 0.6667, 0.1213], ["C", 0.8333, 0.0, 0.1213], ["C", 0.6667, 0.1667, 0.1213], ["C", 0.8333, 0.5, 0.1213], ["C", 0.0, 0.8333, 0.1213], ["C", 0.0, 0.3333, 0.1213], ["Si", 0.1667, 0.6667, 0.1617], ["Si", 0.3333, 0.0, 0.1617], ["Si", 0.1667, 0.1667, 0.1617], ["Si", 0.3333, 0.5, 0.1617], ["Si", 0.5, 0.8333, 0.1617], ["Si", 0.5, 0.3333, 0.1617], ["Si", 0.6667, 0.6667, 0.1617], ["Si", 0.8333, 0.0, 0.1617], ["Si", 0.6667, 0.1667, 0.1617], ["Si", 0.8333, 0.5, 0.1617], ["Si", 0.0, 0.8333, 0.1617], ["Si", 0.0, 0.3333, 0.1617], ["C", 1.0, 0.5, 0.175], ["C", 0.1667, 0.8333, 0.175], ["C", 0.0, 0.0, 0.175], ["C", 0.1667, 0.3333, 0.175], ["C", 0.3333, 0.6667, 0.175], ["C", 0.3333, 0.1667, 0.175], ["C", 0.5, 0.5, 0.175], ["C", 0.6667, 0.8333, 0.175], ["C", 0.5, 1.0, 0.175], ["C", 0.6667, 0.3333, 0.175], ["C", 0.8333, 0.6667, 0.175], ["C", 0.8333, 0.1667, 0.175], ["Si", 1.0, 0.5, 0.2155], ["Si", 0.1667, 0.8333, 0.2155], ["Si", 0.0, 0.0, 0.2155], ["Si", 0.1667, 0.3333, 0.2155], ["Si", 0.3333, 0.6667, 0.2155], ["Si", 0.3333, 0.1667, 0.2155], ["Si", 0.5, 0.5, 0.2155], ["Si", 0.6667, 0.8333, 0.2155], ["Si", 0.5, 1.0, 0.2155], ["Si", 0.6667, 0.3333, 0.2155], ["Si", 0.8333, 0.6667, 0.2155], ["Si", 0.8333, 0.1667, 0.2155], ["C", 0.1667, 0.6667, 0.229], ["C", 0.3333, 0.0, 0.229], ["C", 0.1667, 0.1667, 0.229], ["C", 0.3333, 0.5, 0.229], ["C", 0.5, 0.8333, 0.229], ["C", 0.5, 0.3333, 0.229], ["C", 0.6667, 0.6667, 0.229], ["C", 0.8333, 0.0, 0.229], ["C", 0.6667, 0.1667, 0.229], ["C", 0.8333, 0.5, 0.229], ["C", 0.0, 0.8333, 0.229], ["C", 0.0, 0.3333, 0.229], ["H", 0.1667, 0.6667, 0.2519], ["H", 0.3333, 0.0, 0.2519], ["H", 0.1667, 0.1667, 0.2519], ["H", 0.3333, 0.5, 0.2519], ["H", 0.5, 0.8333, 0.2519], ["H", 0.5, 0.3333, 0.2519], ["H", 0.6667, 0.6667, 0.2519], ["H", 0.8333, 0.0, 0.2519], ["H", 0.6667, 0.1667, 0.2519], ["H", 0.8333, 0.5, 0.2519], ["H", 0.0, 0.8333, 0.2519], ["H", 0.0, 0.3333, 0.2519], ["O", 0.4382, 0.8411, 0.7125], ["Al", 0.374, 0.8742, 0.9437], ["Zn", 0.4067, 0.5039, 0.6543], ["O", 0.7737, 0.9862, 0.7208], ["O", 0.7406, 0.1982, 0.9207], ["Zn", 0.7604, 0.5653, 0.7829], ["O", 0.5132, 0.5891, 0.7571], ["Al", 0.6872, 0.0236, 0.9427], ["O", 0.1812, 0.179, 0.8192], ["O", 0.6419, 0.82, 0.8721], ["O", 0.3884, 0.4434, 0.8506], ["O", 0.5001, 0.336, 0.913], ["O", 0.1431, 0.905, 0.8426], ["O", 0.405, 0.2495, 0.7695], ["O", 0.5631, 0.1717, 0.8767], ["O", 0.6863, 0.0514, 0.6686], ["Al", 0.1698, 0.958, 0.6997], ["Al", 0.1529, 0.5106, 0.9479], ["O", 0.5179, 0.8684, 0.9234], ["Al", 0.8413, 0.0404, 0.6487], ["O", 0.1687, 0.3708, 0.964], ["Al", 0.624, 0.7533, 0.7779], ["Al", 0.9546, 0.8522, 0.7644], ["O", 0.8047, 0.1533, 0.6223], ["O", 0.7881, 0.7553, 0.7823], ["O", 0.3354, 0.9977, 0.923], ["O", 0.306, 0.0214, 0.7247], ["Al", 0.2739, 0.7462, 0.6928], ["O", 0.2842, 0.3187, 0.6706], ["Al", 0.1929, 0.7845, 0.8551], ["O", 0.6096, 0.5905, 0.6675], ["O", 0.0622, 0.0344, 0.7104], ["O", 0.1797, 0.8265, 0.6192], ["O", 0.3799, 0.8719, 0.8587], ["Al", 0.4431, 0.4055, 0.745], ["Al", 0.842, 0.3609, 0.7727], ["O", 0.3038, 0.8509, 0.6626], ["O", 0.4207, 0.1458, 0.8272], ["Al", 0.6005, 0.0481, 0.7869], ["O", 0.6624, 0.2465, 0.7865], ["O", 0.1155, 0.7555, 0.7088], ["O", 0.8232, 0.4857, 0.697], ["Al", 0.9676, 0.5584, 0.8998], ["O", 0.0674, 0.735, 0.8841], ["O", 0.8105, 0.4862, 0.9223], ["O", 0.5205, 0.0043, 0.966], ["Al", 0.7317, 0.7341, 0.6461], ["O", 0.0409, 0.5218, 0.6236], ["O", 0.2165, 0.6567, 0.7674], ["Al", 0.8125, 0.3445, 0.9461], ["O", 0.8865, 0.7745, 0.7278], ["O", 0.2537, 0.3477, 0.7406], ["O", 0.3109, 0.1519, 0.965], ["O", 0.5902, 0.0152, 0.8228], ["Al", 0.4652, 0.1492, 0.7411], ["O", 0.6835, 0.3252, 0.6202], ["Al", 0.1864, 0.9952, 0.9459], ["O", 0.9331, 0.4751, 0.8024], ["O", 0.8321, 0.7035, 0.9624], ["Al", 0.6335, 0.4825, 0.9369], ["O", 0.9619, 0.9689, 0.8675], ["Al", 0.422, 0.1559, 0.901], ["Al", 0.7547, 0.2405, 0.8837], ["Al", 0.0743, 0.9184, 0.8832], ["O", 0.8806, 0.428, 0.8698], ["O", 0.3102, 0.6791, 0.9624], ["O", 0.6924, 0.8473, 0.6231], ["Al", 0.2119, 0.3469, 0.8316], ["Zn", 0.2875, 0.528, 0.7639], ["O", 0.5268, 0.5012, 0.9644], ["Al", 0.9223, 0.6257, 0.7202], ["O", 0.7029, 0.8745, 0.965], ["O", 0.9848, 0.4794, 0.9657], ["O", 0.5325, 0.3372, 0.7241], ["O", 0.4878, 0.0313, 0.6223], ["Al", 0.1663, 0.1722, 0.6451], ["O", 0.9904, 0.0336, 0.7657], ["Al", 0.4743, 0.5218, 0.8173], ["Zn", 0.1636, 0.2437, 0.7033], ["Al", 0.8777, 0.8753, 0.9437], ["O", 0.0728, 0.3614, 0.8428], ["O", 0.8203, 0.6699, 0.6233], ["O", 0.8547, 0.5126, 0.7532], ["Zn", 0.1852, 0.2003, 0.7765], ["O", 0.1964, 0.8496, 0.9649], ["Zn", 0.4758, 0.4633, 0.8872], ["Al", 0.6505, 0.1637, 0.6426], ["O", 0.7957, 0.1246, 0.8672], ["Al", 0.8178, 0.9835, 0.8772], ["O", 0.3065, 0.1444, 0.6207], ["O", 0.6221, 0.157, 0.7211], ["Al", 0.8472, 0.0649, 0.7554], ["O", 0.448, 0.0141, 0.7678], ["O", 0.5924, 0.4552, 0.8076], ["O", 0.2642, 0.1052, 0.8791], ["Al", 0.3031, 0.9884, 0.6402], ["O", 0.6692, 0.3478, 0.9652], ["O", 0.789, 0.9396, 0.9174], ["Al", 0.2042, 0.6849, 0.6392], ["O", 0.0174, 0.0046, 0.9665], ["O", 0.1962, 0.0258, 0.6648], ["O", 0.1333, 0.6459, 0.8301], ["Al", 0.6171, 0.9989, 0.7045], ["Al", 0.8773, 0.9125, 0.7056], ["O", 0.1974, 0.5824, 0.6723], ["O", 0.1011, 0.5276, 0.9143], ["Al", 0.0916, 0.6553, 0.7928], ["Al", 0.9921, 0.4604, 0.8387], ["O", 0.8293, 0.8838, 0.6697], ["Zn", 0.6203, 0.4307, 0.647], ["O", 0.5379, 0.7046, 0.8114], ["O", 0.067, 0.791, 0.7772], ["O", 0.1753, 0.3256, 0.6215], ["Al", 0.6619, 0.3242, 0.7014], ["O", 0.8936, 0.2405, 0.762], ["O", 0.5904, 0.2508, 0.668], ["O", 0.3032, 0.4369, 0.7992], ["O", 0.607, 0.617, 0.9131], ["O", 0.9994, 0.0333, 0.6228], ["Al", 0.493, 0.0527, 0.8477], ["Al", 0.2409, 0.0896, 0.841], ["Zn", 0.2946, 0.8479, 0.7481], ["Zn", 0.5314, 0.8265, 0.8417], ["O", 0.82, 0.1779, 0.9663], ["O", 0.0385, 0.914, 0.921], ["O", 0.3388, 0.6648, 0.6211], ["O", 0.6776, 0.9433, 0.7733], ["Al", 0.6075, 0.781, 0.9087], ["Al", 0.5155, 0.2683, 0.7996], ["O", 0.0048, 0.1872, 0.6657], ["Zn", 0.08, 0.3879, 0.6523], ["O", 0.496, 0.4786, 0.6198]]}, "structure_after_r2scan": {"lattice_angstrom": [[9.228, 5.328, 0.0], [-9.228, 5.328, 0.0], [0.0, 0.0, 46.728]], "sites_fractional": [["Si", 0.0021, 0.5039, 0.5873], ["Si", 0.1654, 0.8322, 0.5842], ["Si", 0.9991, 0.003, 0.5866], ["Si", 0.1665, 0.3325, 0.5865], ["Si", 0.333, 0.6694, 0.5869], ["Si", 0.3303, 0.1675, 0.5847], ["Si", 0.5017, 0.5072, 0.587], ["Si", 0.6699, 0.8355, 0.5864], ["Si", 0.4951, 0.0008, 0.5861], ["Si", 0.6707, 0.333, 0.5869], ["Si", 0.8314, 0.6648, 0.5871], ["Si", 0.8288, 0.1632, 0.5866], ["C", 0.1666, 0.6671, 0.5719], ["C", 0.3318, 0.0009, 0.572], ["C", 0.1651, 0.1674, 0.572], ["C", 0.3325, 0.5013, 0.5737], ["C", 0.5016, 0.8361, 0.5741], ["C", 0.5019, 0.3363, 0.5747], ["C", 0.6676, 0.6689, 0.5725], ["C", 0.8336, 0.0015, 0.5726], ["C", 0.6641, 0.1649, 0.5729], ["C", 0.8342, 0.5005, 0.5734], ["C", 0.9982, 0.8342, 0.5738], ["C", 0.9978, 0.3329, 0.5746], ["Si", 0.1664, 0.6662, 0.5323], ["Si", 0.3332, 0.9999, 0.532], ["Si", 0.1659, 0.1666, 0.5322], ["Si", 0.3331, 0.5002, 0.533], ["Si", 0.5004, 0.8339, 0.533], ["Si", 0.5008, 0.3345, 0.5332], ["Si", 0.6668, 0.667, 0.5326], ["Si", 0.8335, 0.0002, 0.5325], ["Si", 0.6662, 0.1661, 0.5326], ["Si", 0.8336, 0.5001, 0.533], ["Si", 0.9991, 0.8333, 0.5329], ["Si", 0.9994, 0.3332, 0.5333], ["C", 0.1667, 0.5, 0.5192], ["C", 0.3333, 0.8333, 0.5192], ["C", 0.1667, 1.0, 0.5192], ["C", 0.3333, 0.3333, 0.5192], ["C", 0.5, 0.6667, 0.5192], ["C", 0.5, 0.1667, 0.5192], ["C", 0.6667, 0.5, 0.5192], ["C", 0.8333, 0.8333, 0.5192], ["C", 0.6667, 1.0, 0.5192], ["C", 0.8333, 0.3333, 0.5192], ["C", 0.0, 0.6667, 0.5192], ["C", 0.0, 0.1667, 0.5192], ["Si", 0.1667, 0.5, 0.4787], ["Si", 0.3333, 0.8333, 0.4787], ["Si", 0.1667, 1.0, 0.4787], ["Si", 0.3333, 0.3333, 0.4787], ["Si", 0.5, 0.6667, 0.4787], ["Si", 0.5, 0.1667, 0.4787], ["Si", 0.6667, 0.5, 0.4787], ["Si", 0.8333, 0.8333, 0.4787], ["Si", 0.6667, 1.0, 0.4787], ["Si", 0.8333, 0.3333, 0.4787], ["Si", 0.0, 0.6667, 0.4787], ["Si", 0.0, 0.1667, 0.4787], ["C", 0.1667, 0.6667, 0.4652], ["C", 0.3333, 0.0, 0.4652], ["C", 0.1667, 0.1667, 0.4652], ["C", 0.3333, 0.5, 0.4652], ["C", 0.5, 0.8333, 0.4652], ["C", 0.5, 0.3333, 0.4652], ["C", 0.6667, 0.6667, 0.4652], ["C", 0.8333, 0.0, 0.4652], ["C", 0.6667, 0.1667, 0.4652], ["C", 0.8333, 0.5, 0.4652], ["C", 0.0, 0.8333, 0.4652], ["C", 0.0, 0.3333, 0.4652], ["Si", 0.1667, 0.6667, 0.4248], ["Si", 0.3333, 0.0, 0.4248], ["Si", 0.1667, 0.1667, 0.4248], ["Si", 0.3333, 0.5, 0.4248], ["Si", 0.5, 0.8333, 0.4248], ["Si", 0.5, 0.3333, 0.4248], ["Si", 0.6667, 0.6667, 0.4248], ["Si", 0.8333, 0.0, 0.4248], ["Si", 0.6667, 0.1667, 0.4248], ["Si", 0.8333, 0.5, 0.4248], ["Si", 0.0, 0.8333, 0.4248], ["Si", 0.0, 0.3333, 0.4248], ["C", 1.0, 0.5, 0.4115], ["C", 0.1667, 0.8333, 0.4115], ["C", 0.0, 0.0, 0.4115], ["C", 0.1667, 0.3333, 0.4115], ["C", 0.3333, 0.6667, 0.4115], ["C", 0.3333, 0.1667, 0.4115], ["C", 0.5, 0.5, 0.4115], ["C", 0.6667, 0.8333, 0.4115], ["C", 0.5, 1.0, 0.4115], ["C", 0.6667, 0.3333, 0.4115], ["C", 0.8333, 0.6667, 0.4115], ["C", 0.8333, 0.1667, 0.4115], ["Si", 1.0, 0.5, 0.3709], ["Si", 0.1667, 0.8333, 0.3709], ["Si", 0.0, 0.0, 0.3709], ["Si", 0.1667, 0.3333, 0.3709], ["Si", 0.3333, 0.6667, 0.3709], ["Si", 0.3333, 0.1667, 0.3709], ["Si", 0.5, 0.5, 0.3709], ["Si", 0.6667, 0.8333, 0.3709], ["Si", 0.5, 1.0, 0.3709], ["Si", 0.6667, 0.3333, 0.3709], ["Si", 0.8333, 0.6667, 0.3709], ["Si", 0.8333, 0.1667, 0.3709], ["C", 0.1667, 0.6667, 0.3574], ["C", 0.3333, 0.0, 0.3574], ["C", 0.1667, 0.1667, 0.3574], ["C", 0.3333, 0.5, 0.3574], ["C", 0.5, 0.8333, 0.3574], ["C", 0.5, 0.3333, 0.3574], ["C", 0.6667, 0.6667, 0.3574], ["C", 0.8333, 0.0, 0.3574], ["C", 0.6667, 0.1667, 0.3574], ["C", 0.8333, 0.5, 0.3574], ["C", 0.0, 0.8333, 0.3574], ["C", 0.0, 0.3333, 0.3574], ["H", 0.1667, 0.6667, 0.3345], ["H", 0.3333, 0.0, 0.3345], ["H", 0.1667, 0.1667, 0.3345], ["H", 0.3333, 0.5, 0.3345], ["H", 0.5, 0.8333, 0.3345], ["H", 0.5, 0.3333, 0.3345], ["H", 0.6667, 0.6667, 0.3345], ["H", 0.8333, 0.0, 0.3345], ["H", 0.6667, 0.1667, 0.3345], ["H", 0.8333, 0.5, 0.3345], ["H", 0.0, 0.8333, 0.3345], ["H", 0.0, 0.3333, 0.3345], ["Si", 0.9903, 0.4927, 0.0012], ["Si", 0.1688, 0.8307, 0.0014], ["Si", 0.0035, 0.0022, 0.0013], ["Si", 0.1656, 0.3355, 0.9987], ["Si", 0.3285, 0.6633, 0.9991], ["Si", 0.3291, 0.1631, 0.9993], ["Si", 0.5033, 0.4964, 0.9979], ["Si", 0.6715, 0.8365, 1.0], ["Si", 0.5011, 0.9999, 0.0015], ["Si", 0.6595, 0.3308, 0.0005], ["Si", 0.833, 0.6717, 0.9983], ["Si", 0.8319, 0.1663, 0.0016], ["C", 0.1621, 0.6606, 0.0133], ["C", 0.3342, 0.999, 0.014], ["C", 0.167, 0.1702, 0.0132], ["C", 0.3358, 0.5006, 0.0116], ["C", 0.4984, 0.8299, 0.0125], ["C", 0.4953, 0.3293, 0.0134], ["C", 0.6661, 0.6673, 0.0126], ["C", 0.8354, 0.0014, 0.0141], ["C", 0.6652, 0.1671, 0.0142], ["C", 0.8282, 0.5007, 0.0125], ["C", 0.002, 0.833, 0.0136], ["C", 0.9985, 0.3318, 0.0142], ["Si", 0.1657, 0.6652, 0.054], ["Si", 0.3338, 0.0004, 0.0541], ["Si", 0.1669, 0.1679, 0.0536], ["Si", 0.3343, 0.5003, 0.053], ["Si", 0.4993, 0.8316, 0.0536], ["Si", 0.4988, 0.3323, 0.0537], ["Si", 0.6664, 0.6666, 0.0533], ["Si", 0.8341, 0.0004, 0.0542], ["Si", 0.666, 0.1669, 0.0543], ["Si", 0.8322, 0.5006, 0.0535], ["Si", 0.0001, 0.8328, 0.0539], ["Si", 0.9999, 0.3326, 0.0541], ["C", 0.1667, 0.5, 0.0672], ["C", 0.3333, 0.8333, 0.0672], ["C", 0.1667, 1.0, 0.0672], ["C", 0.3333, 0.3333, 0.0672], ["C", 0.5, 0.6667, 0.0672], ["C", 0.5, 0.1667, 0.0672], ["C", 0.6667, 0.5, 0.0672], ["C", 0.8333, 0.8333, 0.0672], ["C", 0.6667, 1.0, 0.0672], ["C", 0.8333, 0.3333, 0.0672], ["C", 0.0, 0.6667, 0.0672], ["C", 0.0, 0.1667, 0.0672], ["Si", 0.1667, 0.5, 0.1078], ["Si", 0.3333, 0.8333, 0.1078], ["Si", 0.1667, 1.0, 0.1078], ["Si", 0.3333, 0.3333, 0.1078], ["Si", 0.5, 0.6667, 0.1078], ["Si", 0.5, 0.1667, 0.1078], ["Si", 0.6667, 0.5, 0.1078], ["Si", 0.8333, 0.8333, 0.1078], ["Si", 0.6667, 1.0, 0.1078], ["Si", 0.8333, 0.3333, 0.1078], ["Si", 0.0, 0.6667, 0.1078], ["Si", 0.0, 0.1667, 0.1078], ["C", 0.1667, 0.6667, 0.1213], ["C", 0.3333, 0.0, 0.1213], ["C", 0.1667, 0.1667, 0.1213], ["C", 0.3333, 0.5, 0.1213], ["C", 0.5, 0.8333, 0.1213], ["C", 0.5, 0.3333, 0.1213], ["C", 0.6667, 0.6667, 0.1213], ["C", 0.8333, 0.0, 0.1213], ["C", 0.6667, 0.1667, 0.1213], ["C", 0.8333, 0.5, 0.1213], ["C", 0.0, 0.8333, 0.1213], ["C", 0.0, 0.3333, 0.1213], ["Si", 0.1667, 0.6667, 0.1617], ["Si", 0.3333, 0.0, 0.1617], ["Si", 0.1667, 0.1667, 0.1617], ["Si", 0.3333, 0.5, 0.1617], ["Si", 0.5, 0.8333, 0.1617], ["Si", 0.5, 0.3333, 0.1617], ["Si", 0.6667, 0.6667, 0.1617], ["Si", 0.8333, 0.0, 0.1617], ["Si", 0.6667, 0.1667, 0.1617], ["Si", 0.8333, 0.5, 0.1617], ["Si", 0.0, 0.8333, 0.1617], ["Si", 0.0, 0.3333, 0.1617], ["C", 1.0, 0.5, 0.175], ["C", 0.1667, 0.8333, 0.175], ["C", 0.0, 0.0, 0.175], ["C", 0.1667, 0.3333, 0.175], ["C", 0.3333, 0.6667, 0.175], ["C", 0.3333, 0.1667, 0.175], ["C", 0.5, 0.5, 0.175], ["C", 0.6667, 0.8333, 0.175], ["C", 0.5, 1.0, 0.175], ["C", 0.6667, 0.3333, 0.175], ["C", 0.8333, 0.6667, 0.175], ["C", 0.8333, 0.1667, 0.175], ["Si", 1.0, 0.5, 0.2155], ["Si", 0.1667, 0.8333, 0.2155], ["Si", 0.0, 0.0, 0.2155], ["Si", 0.1667, 0.3333, 0.2155], ["Si", 0.3333, 0.6667, 0.2155], ["Si", 0.3333, 0.1667, 0.2155], ["Si", 0.5, 0.5, 0.2155], ["Si", 0.6667, 0.8333, 0.2155], ["Si", 0.5, 1.0, 0.2155], ["Si", 0.6667, 0.3333, 0.2155], ["Si", 0.8333, 0.6667, 0.2155], ["Si", 0.8333, 0.1667, 0.2155], ["C", 0.1667, 0.6667, 0.229], ["C", 0.3333, 0.0, 0.229], ["C", 0.1667, 0.1667, 0.229], ["C", 0.3333, 0.5, 0.229], ["C", 0.5, 0.8333, 0.229], ["C", 0.5, 0.3333, 0.229], ["C", 0.6667, 0.6667, 0.229], ["C", 0.8333, 0.0, 0.229], ["C", 0.6667, 0.1667, 0.229], ["C", 0.8333, 0.5, 0.229], ["C", 0.0, 0.8333, 0.229], ["C", 0.0, 0.3333, 0.229], ["H", 0.1667, 0.6667, 0.2519], ["H", 0.3333, 0.0, 0.2519], ["H", 0.1667, 0.1667, 0.2519], ["H", 0.3333, 0.5, 0.2519], ["H", 0.5, 0.8333, 0.2519], ["H", 0.5, 0.3333, 0.2519], ["H", 0.6667, 0.6667, 0.2519], ["H", 0.8333, 0.0, 0.2519], ["H", 0.6667, 0.1667, 0.2519], ["H", 0.8333, 0.5, 0.2519], ["H", 0.0, 0.8333, 0.2519], ["H", 0.0, 0.3333, 0.2519], ["O", 0.4334, 0.7904, 0.7051], ["Al", 0.3656, 0.8491, 0.9444], ["Zn", 0.4353, 0.449, 0.6587], ["O", 0.7555, 0.9246, 0.7187], ["O", 0.7223, 0.1643, 0.9211], ["Zn", 0.7403, 0.4954, 0.7832], ["O", 0.4736, 0.5168, 0.7562], ["Al", 0.6688, 0.0021, 0.9448], ["O", 0.1506, 0.1004, 0.8167], ["O", 0.6206, 0.7662, 0.8719], ["O", 0.354, 0.3718, 0.8491], ["O", 0.4727, 0.2817, 0.9098], ["O", 0.1359, 0.8185, 0.8285], ["O", 0.3741, 0.1773, 0.7685], ["O", 0.5449, 0.1105, 0.8747], ["O", 0.6821, 0.0204, 0.6673], ["Al", 0.1762, 0.9344, 0.6927], ["Al", 0.1387, 0.4917, 0.948], ["O", 0.5129, 0.8409, 0.9245], ["Al", 0.8316, 0.0059, 0.6467], ["O", 0.1616, 0.3577, 0.9642], ["Al", 0.5925, 0.6806, 0.776], ["Al", 0.9225, 0.7791, 0.7608], ["O", 0.801, 0.1367, 0.622], ["O", 0.7555, 0.6792, 0.7785], ["O", 0.3244, 0.966, 0.9231], ["O", 0.2725, 0.9556, 0.7236], ["Al", 0.2531, 0.704, 0.6941], ["O", 0.2597, 0.312, 0.6718], ["Al", 0.1717, 0.7227, 0.8538], ["O", 0.6326, 0.5566, 0.6697], ["O", 0.0392, 0.9676, 0.7056], ["O", 0.1807, 0.833, 0.6196], ["O", 0.3587, 0.8075, 0.8587], ["Al", 0.4073, 0.3326, 0.7443], ["Al", 0.8168, 0.2925, 0.7729], ["O", 0.2335, 0.8267, 0.6699], ["O", 0.3985, 0.0775, 0.8254], ["Al", 0.5661, 0.973, 0.7849], ["O", 0.6329, 0.1737, 0.7849], ["O", 0.1, 0.6514, 0.7179], ["O", 0.7973, 0.4241, 0.6948], ["Al", 0.9424, 0.5121, 0.898], ["O", 0.0453, 0.6928, 0.8824], ["O", 0.7886, 0.4514, 0.9208], ["O", 0.5107, 0.9875, 0.966], ["Al", 0.698, 0.6921, 0.6414], ["O", 0.0208, 0.5243, 0.622], ["O", 0.1967, 0.596, 0.7741], ["Al", 0.8001, 0.3196, 0.946], ["O", 0.8675, 0.7063, 0.7244], ["O", 0.2182, 0.2755, 0.7398], ["O", 0.3101, 0.1406, 0.965], ["O", 0.5664, 0.9459, 0.8213], ["Al", 0.4345, 0.0747, 0.7399], ["O", 0.6872, 0.3143, 0.6216], ["Al", 0.186, 0.9811, 0.9472], ["O", 0.899, 0.4162, 0.803], ["O", 0.8348, 0.6942, 0.9635], ["Al", 0.5993, 0.4311, 0.9356], ["O", 0.945, 0.9, 0.8654], ["Al", 0.4032, 0.1027, 0.897], ["Al", 0.7347, 0.1812, 0.8837], ["Al", 0.0578, 0.8704, 0.8865], ["O", 0.8587, 0.3676, 0.8701], ["O", 0.2987, 0.6628, 0.9622], ["O", 0.6928, 0.8405, 0.6216], ["Al", 0.1774, 0.2669, 0.8293], ["Zn", 0.2538, 0.4619, 0.7643], ["O", 0.5211, 0.4824, 0.9641], ["Al", 0.9043, 0.554, 0.7205], ["O", 0.7026, 0.8692, 0.9651], ["O", 0.9742, 0.4662, 0.9656], ["O", 0.5013, 0.2687, 0.7235], ["O", 0.4805, 0.0166, 0.6224], ["Al", 0.1585, 0.1608, 0.6432], ["O", 0.9606, 0.9603, 0.7631], ["Al", 0.4424, 0.4485, 0.8156], ["Zn", 0.1246, 0.1807, 0.7016], ["Al", 0.8757, 0.8557, 0.9446], ["O", 0.0294, 0.2738, 0.8377], ["O", 0.8188, 0.656, 0.6218], ["O", 0.8185, 0.4329, 0.7517], ["Zn", 0.1524, 0.1267, 0.7739], ["O", 0.1924, 0.8373, 0.9662], ["Zn", 0.4503, 0.4149, 0.8847], ["Al", 0.6486, 0.1371, 0.6422], ["O", 0.784, 0.0672, 0.8694], ["Al", 0.8024, 0.9201, 0.8761], ["O", 0.3091, 0.1482, 0.6196], ["O", 0.5977, 0.0934, 0.7207], ["Al", 0.819, 0.9955, 0.7539], ["O", 0.4114, 0.9368, 0.7662], ["O", 0.5638, 0.3853, 0.8062], ["O", 0.2391, 0.0161, 0.8738], ["Al", 0.3077, 0.995, 0.6389], ["O", 0.657, 0.3269, 0.9648], ["O", 0.779, 0.8767, 0.9152], ["Al", 0.1754, 0.6707, 0.6387], ["O", 0.0137, 0.9952, 0.9663], ["O", 0.2177, 0.0496, 0.6639], ["O", 0.1057, 0.5648, 0.8339], ["Al", 0.6057, 0.9453, 0.7014], ["Al", 0.8541, 0.8451, 0.702], ["O", 0.1764, 0.563, 0.6691], ["O", 0.0786, 0.4902, 0.9139], ["Al", 0.0706, 0.6029, 0.7974], ["Al", 0.9609, 0.3849, 0.8383], ["O", 0.8062, 0.8405, 0.6665], ["Zn", 0.6878, 0.4258, 0.6541], ["O", 0.514, 0.6335, 0.8106], ["O", 0.0313, 0.7153, 0.775], ["O", 0.1696, 0.3149, 0.6213], ["Al", 0.6359, 0.2603, 0.7023], ["O", 0.8682, 0.1711, 0.7623], ["O", 0.5722, 0.2038, 0.6679], ["O", 0.2725, 0.361, 0.7978], ["O", 0.5671, 0.5606, 0.9117], ["O", 0.9977, 0.0206, 0.6219], ["Al", 0.4705, 0.9861, 0.8462], ["Al", 0.2085, 0.9994, 0.835], ["Zn", 0.2241, 0.7742, 0.7514], ["Zn", 0.509, 0.7585, 0.8402], ["O", 0.8123, 0.1666, 0.9665], ["O", 0.0387, 0.8942, 0.9226], ["O", 0.3258, 0.6803, 0.6211], ["O", 0.6471, 0.871, 0.7713], ["Al", 0.5908, 0.7385, 0.9093], ["Al", 0.4887, 0.1993, 0.7978], ["O", 0.9965, 0.1549, 0.6659], ["Zn", 0.1049, 0.3716, 0.6568], ["O", 0.5202, 0.5385, 0.6217]]}, "definitions": "The barrier for holes is the channel's valence edge less the insulator's, and that for electrons is the insulator's conduction edge less the channel's. By our own rule, the glass's valence edge passes over one filled level for every 20 anions, which in oxides usually puts it 0.2 to 0.7 eV under the highest, and with nitrogen can put it further. Its conduction edge passes over up to as many empty levels that are spread over fewer than ten atoms.", "run_times": ["r²SCAN and HSE06 on the channel's crystal (8 atoms): 8 s on 16 vCPUs (Intel Xeon).", "melt, quench and vibrations of the glass with PET-MAD, 6 runs (132 atoms): 2,350 to 3,470 s each on 4 vCPUs (AMD EPYC).", "r²SCAN relaxation of the glass in the DFT code, 6 runs (132 atoms): 108 to 522 s each on 16 vCPUs (AMD EPYC, Intel Xeon).", "levels of the glass in the DFT code, once with HSE06 and twice with dielectric-dependent PBE0, 6 runs (132 atoms): 245 to 534 s each on 16 vCPUs (AMD EPYC, Intel Xeon).", "melt and quench of the insulator on the channel with PET-MAD, 10 runs (300 atoms): 749 to 1,697 s each on 16 vCPUs (AMD EPYC, Intel Xeon).", "r²SCAN relaxation of the stack in the DFT code, 10 runs (396 atoms): 155 to 373 s each on 16 vCPUs (AMD EPYC, Intel Xeon)."]}